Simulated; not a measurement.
{"formula": "AgAuSnSe4", "space_group": "Imma", "property": "orbital make-up of the electronic states", "method": {"name": "r²SCAN+rVV10, with Löwdin's projections of the states", "program": "our DFT code", "known_error": "In our tests on 61 crystals, our DFT code and VASP agreed within 0.05 eV on a centre and 1 point on a share nine times in ten, but another choice of orbitals often changes a share by 10 to 60% of itself, and typically moves a centre by 0.1 eV, or by 0.3 for an early metal's d and 0.7 for a metal's p."}, "notes": ["Our DFT code projects the states on free atoms' orbitals, made orthogonal by Löwdin's method, and our own script averages over energy, so counts and shares are approximate.", "A shell's centre is the mean energy of the middle 80% of its filled states, over all its element's atoms, and its marks are the means around their 10% and 90% points. Its count includes its share of the bonds, so a formally empty shell has one too.", "Energies are from the Fermi level, and states are counted down to −12 eV, or −17 for Sn 5s, Sn 5p and Se 4p. A shell may have gaps between its marks, so its centre is a mean and needn't be a level. Weight in a distant band can pull a mark far out, and the centre too.", "Densities of states are of both spins, and are converged to about 5%, except beside narrow peaks and in dips. Those at the Fermi level are averaged over about 0.1 eV, so beside a steep edge they take in its tail.", "The rest of the states lies in shells that aren't named, such as most elements' outer s, or in no orbital, as between the atoms. Most metals' empty p shells aren't projected on, so their neighbours' counts and shares take in part of that weight.", "These states are calculated without spin–orbit coupling, which would split Au 5d, Se 4p and Sn 5p."], "structure": {"cell": {"a": 8.148, "b": 8.134, "c": 10.379}, "sites": [["Ag", "4e", 0, 0.25, 0.6116], ["Au", "4a", 0, 0, 0], ["Sn", "4c", 0.25, 0.25, 0.25], ["Se", "8h", 0, 0.019, 0.2462], ["Se", "8i", 0.22, 0.25, -0.0027]], "relaxed_in": "r²SCAN+rVV10", "starting_structure": "a calculated one from the Alexandria database"}, "values": {"filled_shells": {"Ag 4d": {"electrons_per_atom": 9.8, "centre_eV": -4.16, "lower_mark_eV": -5.3, "upper_mark_eV": -2.4}, "Au 5d": {"electrons_per_atom": 9.3, "centre_eV": -4.91, "lower_mark_eV": -6.1, "upper_mark_eV": -2.8}, "Sn 5s": {"electrons_per_atom": 1.3, "centre_eV": -8.29, "lower_mark_eV": -14.1, "upper_mark_eV": -4.9}, "Sn 5p": {"electrons_per_atom": 2.0, "centre_eV": null, "lower_mark_eV": null, "upper_mark_eV": -2.4}, "Se 4p": {"electrons_per_atom": 4.5, "centre_eV": -3.41, "lower_mark_eV": -6.3, "upper_mark_eV": -1.0}}, "states_at_the_fermi_level_per_eV_per_atom": 0.28, "mean_states_per_eV_per_atom_in_ranges_from_the_fermi_level": {"−1.5 to 0 eV": 0.44, "−0.3 to 0 eV": 0.35, "0 to 0.3 eV": 0.5, "0 to 1.5 eV": 0.38}, "shares_at_the_fermi_level_percent": {"Se 4p": 69, "Au 5d": 19, "Ag 4d": 3, "Sn 5s": 2, "Sn 5p": 2, "the rest": 6}, "states_at_the_fermi_level_per_eV_per_atom_of_its_element": {"Ag 4d": 0.067, "Au 5d": 0.37, "Sn 5s": 0.032, "Sn 5p": 0.03, "Se 4p": 0.34}}, "ground_state": {"method": "r²SCAN+rVV10", "program": "our DFT code", "energy_above_hull_meV_per_atom": 88, "magnetic_order": "none"}, "notes_on_the_results": {"notes": ["Part of Sn 5p lies far down, among the s bands, which pull its lower mark down to −13.9 eV, and can pull its centre too, which comes out at −6.13 eV, so neither is given as a value.", "Within 1.5 eV of the Fermi level the density of states, per eV and atom and averaged over about 0.1 eV, is highest (0.75) at +0.30 eV. It stays above half of that from +0.12 to +0.47 eV. Within 1.5 eV of the Fermi level it is lowest (0.035) at the upper end of that range."]}, "run_times": {"this_property": ["Our DFT code, r²SCAN+rVV10 single point with density of states (14 atoms, 6×6×6 k-mesh, 12×12×12 k-mesh for the density of states): 76 s on 16 vCPUs (Intel Xeon)."]}}